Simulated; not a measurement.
{"formula": "Cs2TlGeCl5", "space_group": "Cmc2_1", "property": "electric field gradients and quadrupole couplings", "method": {"name": "r²SCAN+rVV10", "program": "dft", "known_error": "In our tests on 74 crystals, 83 quadrupole couplings of various elements lay typically 10% from the measured ones, and within 25% four times in five, though small ones can be far off."}, "notes": ["The gradients are for atoms at rest. Vzz is the tensor's principal value of largest size. A coupling is the size of eQVzz/h, for the isotope's tabulated quadrupole moment Q (Stone, IAEA, INDC(NDS)-0833, 2021). A site's number counts its element's sites in the structure's order.", "Spin–orbit coupling is left out, which can move the gradients at and beside Tl. In our tests it moved some heavy elements' by next to nothing, and Bi's in Bi₂Se₃ by over half.", "We haven't compared a gradient at Tl with measurement, so the known error doesn't cover it.", "The remaining notes are on the crystal's structure and ground state.", "Without spin–orbit coupling, the gap in r²SCAN+rVV10 of a halide of Tl or Pb is typically about 10% too narrow."], "caution": "Some of these results are doubtful; see the notes after them.", "structure": {"cell": {"a": 5.227, "b": 18.144, "c": 12.363}, "sites": [["Cs", "4a", 0, 0.1023, 0], ["Cs", "4a", 0, 0.1455, 0.3627], ["Tl", "4a", 0, 0.2114, 0.6657], ["Ge", "4a", 0, 0.4643, 0.2403], ["Cl", "4a", 0, 0.0297, 0.7274], ["Cl", "4a", 0, 0.2883, 0.0248], ["Cl", "4a", 0, 0.3401, 0.322], ["Cl", "4a", 0, 0.3745, 0.6779], ["Cl", "4a", 0, 0.4846, 0.9136]], "relaxed_in": "r²SCAN+rVV10", "starting_structure": "a calculated one from the Alexandria database"}, "values": {"sites": {"Cs1": {"Vzz_1e21_V_per_m2": -3.65, "asymmetry": 0.68, "isotope": "133Cs", "quadrupole_coupling_size_MHz": 0.302, "highest_NQR_line_MHz": 0.062}, "Cs2": {"Vzz_1e21_V_per_m2": 7.96, "asymmetry": 0.89, "isotope": "133Cs", "quadrupole_coupling_size_MHz": 0.66, "highest_NQR_line_MHz": 0.129}, "Tl": {"Vzz_1e21_V_per_m2": 10.4, "asymmetry": 0.2}, "Ge": {"Vzz_1e21_V_per_m2": -8.23, "asymmetry": 0.12, "isotope": "73Ge", "quadrupole_coupling_size_MHz": 39.0, "highest_NQR_line_MHz": 6.49}, "Cl1": {"Vzz_1e21_V_per_m2": 11.4, "asymmetry": 0.04, "Vzz_axis": "along a (towards a neighbouring Ge)", "isotope": "35Cl", "quadrupole_coupling_size_MHz": 22.5, "highest_NQR_line_MHz": 11.3}, "Cl2": {"Vzz_1e21_V_per_m2": 3.46, "asymmetry": 0.49, "Vzz_axis": "along a", "isotope": "35Cl", "quadrupole_coupling_size_MHz": 6.83, "highest_NQR_line_MHz": 3.55}, "Cl3": {"Vzz_1e21_V_per_m2": 10.7, "asymmetry": 0.27, "Vzz_axis": "towards a neighbouring Ge", "isotope": "35Cl", "quadrupole_coupling_size_MHz": 21.1, "highest_NQR_line_MHz": 10.7}, "Cl4": {"Vzz_1e21_V_per_m2": 5.42, "asymmetry": 0.23, "Vzz_axis": "along its bonds to Ge and Tl", "isotope": "35Cl", "quadrupole_coupling_size_MHz": 10.7, "highest_NQR_line_MHz": 5.41}, "Cl5": {"Vzz_1e21_V_per_m2": 14.9, "asymmetry": 0.21, "Vzz_axis": "towards a neighbouring Ge", "isotope": "35Cl", "quadrupole_coupling_size_MHz": 29.5, "highest_NQR_line_MHz": 14.8}}}, "ground_state": {"method": "r²SCAN+rVV10", "program": "dft", "energy_above_hull_meV_per_atom": 40, "magnetic_order": "none"}, "notes_on_the_results": {"notes": ["By Löwdin's projections, Cl1's p orbital along the axis of Vzz holds 1.64 electrons, and the two across it 1.87 each on average; Cl3's p orbital along the axis of Vzz holds 1.66 electrons, and the two across it 1.86 each on average; Cl5's p orbital along the axis of Vzz holds 1.60 electrons, and the two across it 1.87 each on average. These counts move charge from anions to cations, so they compare only between sites with like neighbours, and to about 0.03 electron. In our tests such counts followed large changes of a gradient, but not always those of about 10%.", "Where the asymmetry is near 1, Vzz's sign and axis say little."]}, "run_times": {"this_property": ["r²SCAN+rVV10 single point with electric field gradients (18 atoms, 80 k-points): 30 s on 16 vCPUs (Intel Xeon).", "r²SCAN+rVV10 single point (18 atoms, 80 k-points): 36 s on 16 vCPUs (Intel Xeon).", "Together these used 18 vCPU-minutes."]}}